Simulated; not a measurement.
{"film": "PtSi", "face": "PtSi(011)", "precursor": "Pt(acac)2", "co_reactants": ["SiH3N(CH3)2"], "abbreviations": {"Hacac": "acetylacetone (enol), C5H8O2", "acac": "acetylacetonate, C5H7O2"}, "about": "A calculated cycle of thermal atomic layer deposition (ALD), in growth on one face of the film itself, so it says nothing of nucleation on another material. Its values are calculated, and use a measurement only where they say so. The precursor and the process may never have been tried, and volatility wasn't calculated. * marks an adsorbed species, (g) a gas and (s) a solid. Formulas show which atoms are joined, and no multiple bonds.", "caveat": "In rev-vdW-DF2's tests of this slab with Cl, CO and an adatom, a finer k-mesh than the energies' moved an energy of adsorption by up to 0.02 eV (1.4%), and more held layers by 0.11 eV (9.7%), where the percentages are of those energies' mean size.", "series": ["Thermal ALD on PtSi(011) with SiH3N(CH3)2, in which the metal's precursor changes", "Thermal ALD on PtSi(011) from Pt(acac)2, in which the co-reactant changes", "Thermal ALD from Pt(acac)2 and SiH3N(CH3)2, in which the film or its face changes"], "conditions": "Pt(acac)2 at 10 Pa for 2 s, then SiH3N(CH3)2 at 100 Pa for 10 s, each followed by 5 s in vacuum.", "method": {"slab": "The slab was cut from the crystal at rev-vdW-DF2's lattice (a = 5.657, b = 3.626, c = 5.967 Å), and is 8.2 Å thick, with its lowest 50% of atoms held and Si outermost. In rev-vdW-DF2 it had the lowest surface energy of 37 endings of 9 low-index faces that aren't polar, each in its smallest cell, at chemical potentials midway between those of the film's equilibria with its two neighbouring solids.", "dft": "Plane-wave PAW DFT in our DFT code. Each adsorbed fragment and each step was calculated alone on a slab about 11 to 14 Å wide. Learned potentials proposed poses and paths, and rev-vdW-DF2 gave the structures and the adsorbates' harmonic vibrations. r²SCAN+rVV10, optB88-vdW and RPBE are single points on those. optB88-vdW is close kin to rev-vdW-DF2, so their agreement shows little. RPBE has no dispersion, and can leave a molecule unbound on those structures, which acts as a false barrier to its landing, so its kinetics means little for bulky precursors.", "network": "The steps were listed by rule: the loss of each ligand, the scissions of small fragments, chosen transfers of H and of ligands, and the ways to volatile products. A step outside that list may be faster. A metal complex or silane that any of our cycles doses is taken only in the pose in which it lands, even where a step makes it on the face. Some have a form that is lower by 0.2 to about 2 eV, so such a step can be far too slow. A larger ligand breaks down only by the one or two routes that a rough search with the learned potential PET-MAD found easiest, and takes H in one order. That choice matters: for one Ru precursor, adding other cycles' carbon fragments cut the growth 7 to 600 times, and the precursor's own deposition thousands of times.", "rates": "Harmonic transition-state theory, on the adsorbates' own modes less a saddle's lowest, with those under 50 cm⁻¹ raised to that, and ideal gases with their full entropy. There's no tunnelling, and equivalent paths count once. Diffusion and a molecule's landing in its adsorbed state are assumed to have no barrier. An atom joins or leaves a solid, with no barrier, as a bare adatom. On a flat face a lone one usually lies well above the solid, so the last ligand may leave more easily at a real step or island. A metal atom can also do so with one of the face's O, as at a kink, and in a further run with one halogen. Either can give etching, which may or may not be real. Where DFT's layers of a compound film's own elements, or of Al or Zn, gather into islands, atoms also pass straight between those and the solids, which can speed etching as well as growth, though a step's values are a lone adatom's. Other atoms first have to leave theirs.", "simulation": "Our own mean-field rate equations, with 15 sites a nm² and nothing fitted to measurements, ran from the clean face for up to 100 cycles. Residues can go on building up for thousands, so even a growth that isn't marked as still changing may later fall, or stop. By-products never return, one with a metal, Si or B but no C or H leaves no faster than its vapour pressure in that functional allows (where it isn't also a reactant, and the calculated solids and 100 Pa of O2 can make it up; RPBE's is often many powers of ten above the others', and can give false etching), and the face keeps its structure. In a cycle, residues stay on top and block the face, and a solid that their chemical potentials favour is only noted. The precursor was also run by itself, on the steps that all its cycles on this face share, and once more with its metal's carbides, nitrides, oxides and phosphides free to grow and one atomic layer of the film within reach. Any carbon of its own can also become graphite, with no barrier, in a third such run, and in no other. In those three its own O, and its N except on a nitride, are crowded as its other fragments are. No other solid has a surface of its own, so the model can miss the growth of an oxide that ends a real window. The cycles ended sooner only where they repeated exactly, or were very slow to integrate. Any others are marked as still changing if their deposit varied by over 5% plus 0.005 atoms a nm² in the last 30, unless they swing. A swing's mean can depend on the time steps. The metal and each calculated compound of the film's two elements can grow, with no barrier to nucleation or to mixing, though a bare metal atom reaches a compound only through its pure solid, and one atomic layer of the earlier film can react in each cycle, or in the whole of a reactant's run by itself. Many windows rest on that depth. Pt2Si3 is left out, as it's unstable to PtSi and Si at 300 °C in all four functionals. Si or B that nothing takes up stays adsorbed, so its dose limits itself by assumption. Bare foreign adatoms that are under 1e-20 a site name no solid, unless the face also holds islands of them, or bare carbon chains.", "crowding": "A fragment's binding weakens as in DFT's layers of it, or of one with the same two or more atoms other than H, and steeply beyond the densest, which a small cell can make too sharp for a large ligand. Any other, and NH3, is raised by the layer's spreading pressure times its van der Waals footprint, and if it's volatile by at most its binding. Any attraction in DFT's layers is left out, unless single atoms gather into islands. A gas with a calculated vapour pressure counts as volatile above 1e-4 Pa, a sharp switch that can itself start or stop the growth. Only this cycle's own layers lend their curves, so another cycle on this face may crowd the same fragment differently. A molecule that may lie on top of the layer takes almost no room, so one that evaporates slowly can pile up past a layer. A metal complex's saddle is raised as its reactants are, and any other by the mean of its two sides. There are no hydrogen bonds between unlike species, so NH3 and H2O are hindered too much. In 5678 of our rev-vdW-DF2 calculations of a fragment or a saddle in a layer of another, made after this rule was chosen, the mean rise was 0.52 eV, and 0.80 eV by this rule, whose mean error was 0.50 eV (77% of the rises' mean size). 40% of those layers were of O, CO, Cl or F, and 75% on pure metals. A full layer can jam, since a step's products need their whole size in it, which can give a false lack of growth. Growth can be very sensitive to those sizes: making one residue 7% smaller cut one cycle's a hundredfold, and giving fragments that differ only in H their own sizes, in place of one, moved some onsets by over 200 K, in several functionals alike. The model also assumes that H crowds only H, that bare metal atoms crowd only each other, that a co-reactant's own O, N, halogen, Si, B, Al or Zn species crowd only each other (but for O beside a halide or oxide precursor), and that all the rest crowd each other. In DFT's layers those groups do crowd each other. The assumption stands in for a real layer's defects and for reactions on top of it, so the groups' amounts can add up to more than a real face holds. One further run has a single group. Where a layer was calculated in two cells, and its lone fragment binds more strongly in the wider one than in the narrower, that gain is left out, as is any smaller repulsion."}, "checks_against_measurements": ["This model missed our pass mark against published processes (70% of each outcome right, and temperatures within 50 K, better than guessing their median and 75% in order). So did an earlier version, whose cases guided its changes. It ran at its own doses, on flat faces, and is fitted to no case, but wasn't built blind to any. Growth counted, self-limited or not, at any temperature that the paper tried, unless one foreign solid stayed favoured. The figures are rev-vdW-DF2's. Its new cases are too few for a pass. Of 6 processes that grew the metal, it grew it in 3, but all of those are just old cases with one more dose. In 6 that grew an oxide or a nitride, it grew no metal, but nothing else either. For 7 precursors, its temperatures of decomposition were a mean 219 K from the published ones (42% of the absolute temperature; +162 K with its sign), or 120 K (23%; +40 K) if their carbon can become graphite, against 85 K for guessing their median. Many of the published ones are only upper bounds, and one is disputed. On the old cases, which are no test of the changes, it grew the metal in 19 of the 24 that did (RPBE in 4, and rev-vdW-DF2 in 2 if every adsorbate crowds every other), and wrongly in 3 of the 11 that didn't. It was off by 78 K (16%; +58 K) in 18 lowest reported temperatures of growth, against 47 K for guessing, and by 267 K (50%; +255 K) in 8 of decomposition, or 126 K (24%; +37 K) with graphite, against 86 K. Temperatures outside 50 to 650 °C count as those ends, and without graphite 9 of the 15 precursors didn't decompose below 650 °C. Most of the processes that grew the metal burn the ligands of Ru, Rh or Ir, and none confirms the model's growth from a chloride, or of a silicide or an aluminide.", "Against the tabulated enthalpies of 26 whole reactions of 12 precursors (halides, carbonyls and RuO₄), for each molecule of precursor, the mean absolute error was 1.57 eV (47% of the mean size) in rev-vdW-DF2, 1.59 (47%) in r²SCAN+rVV10, 1.94 (57%) in optB88-vdW and 1.76 (52%) in RPBE. Every one was too far uphill in every method, so the methods' spread doesn't show this error. VASP repeated three of them in all but RPBE, and was a further 0.05 to 0.36 eV uphill (2% to 13% of the error). In rev-vdW-DF2, 93 differences between them of over 0.3 eV (5.1 on average) were 15% off, and 95% had the right sign. So rev-vdW-DF2 missed our pass mark (0.5 eV and 15%). For 3 that burn two precursors' ligands, the mean absolute error was 5.53 eV (8.9% of the mean size) in rev-vdW-DF2, 4.46 (7.1%) in r²SCAN+rVV10, 5.67 (9.1%) in optB88-vdW and 4.88 (7.8%) in RPBE. So rev-vdW-DF2 missed our pass mark (the same).", "Against 15 barriers of small molecules on Ru, Rh, Ir and NiAl, derived from measurements (three are those of functionals that match molecular beams, one of them RPBE), the mean absolute error was 0.41 eV (46% of the mean size) in rev-vdW-DF2, 0.50 (55%) in r²SCAN+rVV10, 0.35 (39%) in optB88-vdW and 0.16 (18%) in RPBE. On average rev-vdW-DF2 put the 7 from the gas 0.56 eV (77%) too low, the 5 splittings on the surface 0.29 eV (31%) too low and the 3 recombinations 0.28 eV (22%) too high. In rev-vdW-DF2, 29 differences between them of over 0.2 eV (0.87 on average) were 58% off, and 86% had the right sign. So rev-vdW-DF2 missed our pass mark (0.2 eV and 25%, with differences under 50% off and 85% right in sign). RPBE met it. Trends between faces are barely tested. No measured case had a halogen, a precursor or a large ligand, or was on Mo or a silicide.", "Against 9 binding energies of H, O and small molecules on Ru, Rh and Ir, derived from measurements, the mean absolute error was 0.33 eV (29% of the mean size) in rev-vdW-DF2, 0.49 (43%) in r²SCAN+rVV10, 0.33 (29%) in optB88-vdW and 0.29 (25%) in RPBE. In rev-vdW-DF2, all of them were too strong. RPBE's error is mostly that of NH₃ and two alkanes, which it binds too weakly or not at all. In rev-vdW-DF2, 7 differences between them of over 0.2 eV (0.61 on average) were 25% off, and 100% had the right sign. So rev-vdW-DF2 missed our pass mark (0.2 eV and 25%, with differences under 50% off and 85% right in sign). Trends between faces are barely tested. No measured case had a halogen, a precursor or a large ligand, or was on Mo or a compound."], "this_network": {"fragments": 90, "steps": {"with a saddle": 135, "with no saddle on their lowest proposed path": 3, "with an estimated top": 1, "dropped, since a fragment of theirs falls apart by itself": 1}, "layers": 21}, "how_steps_are_given": "Each functional's list is the reaction energy and the barrier (electronic, in eV), and log10 of the rate constant per second at 200, 300 and 400 °C. All are for the bare face, and count from reactants that lie apart, so crowding changes them. A rate is the constant times each reactant's coverage, and a landing's is for one site at its dose's pressure. The bonds and the prefactor are rev-vdW-DF2's, and the prefactor goes with the electronic barrier at 300 °C. The lists of fastest steps rank only scissions, chosen transfers and desorption, and not additions or most other reverse steps, which may be faster.", "cycle": {"simulation": "rev-vdW-DF2's at 400 °C", "outcome": "no growth of PtSi, with solid SiO2 favoured", "route": "A closed route for one unit of film, which doesn't run at any useful rate. It's pieced together from the commonest steps in any of that simulation's cycles, with a preference for taking up a co-reactant and for ordinary by-products.", "net": {"reaction": "Pt(acac)2(g) + SiH3N(CH3)2(g) → PtSi(s) + 2 CH3C(O)CHCCH2(g) + CH3NCH2(g) + H2(g) + 2 H2O(g)", "electronic energy, and free energy at 200, 300 and 400 °C with each gas at 1 bar, in eV": {"rev-vdW-DF2": [2.27, -1.2, -1.86, -2.51], "r²SCAN+rVV10": [2.57, -0.9, -1.56, -2.21], "optB88-vdW": [2.5, -0.97, -1.63, -2.29], "RPBE": [1.65, -1.82, -2.48, -3.13]}, "agreement": "The functionals agree on the sign at 300 °C, where they differ by up to 0.92 eV, or 49% of its mean size.", "by_other_methods": {"about": "Enthalpy at 298 K, partly from measurement. The gases and the solid's free atoms are in each method, in Gaussians, with rev-vdW-DF2's vibrations. The atoms condense by their elements' measured enthalpies of sublimation (CRC Handbook, 2000), and a compound forms from its elements in rev-vdW-DF2. It has no spin–orbit coupling, whose lowering of a heavy atom would put deposition further downhill. No rate or simulation uses it. Against the tabulated enthalpies of 12 reductions of gaseous halides and oxides by H₂, the mean absolute error was 0.46 eV (20% of the mean size) in ωB97M-V, 0.55 (23%) in ωB97M(2) and 0.35 (15%) in CCSD(T). So ωB97M-V missed our pass mark (0.5 eV and 15%). On the 26 reactions by which the slabs' methods were checked, the mean absolute error was 0.72 eV (21% of the mean size) in ωB97M-V, 0.85 (25%) in ωB97M(2) and 0.32 (9.4%) in CCSD(T). On the 3 that burn ligands, the mean absolute error was 1.68 eV (2.7% of the mean size) in ωB97M-V, 1.68 (2.7%) in ωB97M(2) and 0.32 (2.1%) in CCSD(T) (on the 1 that gave a value). No scored case had Rh or Ir.", "enthalpy_at_25_°C_eV": {"CCSD(T)": 1.44, "ωB97M-V": 1.46, "ωB97M(2)": 1.94}}}, "doses": [{"dose": "Pt(acac)2", "sum": "Pt(acac)2(g) + Si* → PtSi(s) + 2 CH3C(O)CHCCH2(g) + H2(g) + 2 O*", "steps": [{"step": "Pt(acac)2(g) → Pt(acac)2*", "rev-vdW-DF2": [-2.11, 0.0, 3.6, 3.6, 3.5], "r²SCAN+rVV10": [-2.62, 0.0, 3.6, 3.6, 3.5], "optB88-vdW": [-2.31, 0.0, 3.6, 3.6, 3.5], "RPBE": [-0.41, 0.0, 2.7, 2.1, 1.7]}, {"step": "Pt(acac)2* → Pt(acac)* + acac*", "note": "Its top is the highest of several saddles.", "rev-vdW-DF2": [-3.31, 0.2, 9.6, 9.9, 10.1], "r²SCAN+rVV10": [-3.7, 0.18, 9.8, 10.1, 10.3], "optB88-vdW": [-3.17, 0.3, 8.6, 9.1, 9.4], "RPBE": [-2.72, 0.82, 3.0, 4.5, 5.5], "bonds_at_the_saddle": "Pt–O 2.01 Å", "log10_prefactor": 11.7}, {"step": "Pt(acac)* → Pt* + acac*", "rev-vdW-DF2": [0.43, 0.53, 7.5, 8.5, 9.2], "r²SCAN+rVV10": [0.45, 0.6, 6.8, 7.9, 8.7], "optB88-vdW": [0.39, 0.48, 8.0, 8.9, 9.6], "RPBE": [0.25, 0.52, 7.6, 8.6, 9.3], "bonds_at_the_saddle": "Pt–C 2.99 Å", "log10_prefactor": 13.2}, {"step": "acac* → CH3C(O)CHC(CH2)O* + H*", "times": "2", "rev-vdW-DF2": [-0.62, 0.39, 8.8, 9.3, 9.7], "r²SCAN+rVV10": [-0.81, 0.37, 9.1, 9.5, 9.9], "optB88-vdW": [-0.57, 0.42, 8.5, 9.1, 9.5], "RPBE": [-0.26, 0.7, 5.5, 6.6, 7.4], "bonds_at_the_saddle": "C–H 1.44 Å", "log10_prefactor": 12.8}, {"step": "CH3C(O)CHC(CH2)O* → CH3C(O)CHCCH2* + O*", "times": "2", "rev-vdW-DF2": [0.16, 1.34, -0.2, 2.3, 4.0], "r²SCAN+rVV10": [0.13, 1.38, -0.6, 2.0, 3.7], "optB88-vdW": [0.03, 1.33, 0.0, 2.5, 4.2], "RPBE": [-0.22, 1.09, 2.5, 4.5, 5.9], "bonds_at_the_saddle": "C–O 2.31 Å", "log10_prefactor": 14.1}, {"step": "CH3C(O)CHCCH2* → CH3C(O)CHCCH2(g)", "times": "2", "rev-vdW-DF2": [3.31, 3.31, -14.2, -8.3, -4.1], "r²SCAN+rVV10": [3.77, 3.77, -19.2, -12.4, -7.6], "optB88-vdW": [3.33, 3.33, -14.5, -8.5, -4.3], "RPBE": [2.27, 2.27, -3.2, 0.8, 3.6], "log10_prefactor": 20.8}, {"step": "2 H* → H2*", "rev-vdW-DF2": [1.66, -3.5, -0.6, 1.4], "r²SCAN+rVV10": [1.59, 1.9, -6.1, -2.7, -0.3], "optB88-vdW": [1.2, 1.7, -4.0, -1.0, 1.1], "RPBE": [1.2, 1.7, -3.9, -0.9, 1.2], "bonds_at_the_saddle": "H–H 0.98 Å", "log10_prefactor": 14.0}, {"step": "H2* → H2(g)", "rev-vdW-DF2": [0.05, 0.05, 11.8, 11.7, 11.6], "r²SCAN+rVV10": [0.05, 0.05, 11.8, 11.8, 11.7], "optB88-vdW": [0.07, 0.07, 11.6, 11.5, 11.5], "RPBE": [-0.01, 0.0, 12.4, 12.3, 12.1], "log10_prefactor": 12.2}, {"step": "Pt* → Pt(s)", "reaction_energy_eV": {"rev-vdW-DF2": -0.51, "r²SCAN+rVV10": -0.51, "optB88-vdW": -0.49, "RPBE": -0.42}}, {"step": "Pt(s) + Si* → PtSi(s)", "reaction_energy_eV": {"rev-vdW-DF2": -1.54, "r²SCAN+rVV10": -1.6, "optB88-vdW": -1.52, "RPBE": -1.53}}]}, {"dose": "SiH3N(CH3)2", "sum": "SiH3N(CH3)2(g) + 2 O* → CH3NCH2(g) + 2 H2O(g) + Si*", "steps": [{"step": "SiH3N(CH3)2(g) → SiH3N(CH3)2*", "rev-vdW-DF2": [-1.39, 0.0, 5.0, 4.9, 4.9], "r²SCAN+rVV10": [-1.63, 0.0, 5.0, 4.9, 4.9], "optB88-vdW": [-1.43, 0.0, 5.0, 4.9, 4.9], "RPBE": [-0.31, 0.0, 2.2, 1.9, 1.7]}, {"step": "SiH3N(CH3)2* → SiH2N(CH3)2* + H*", "note": "Its top is the highest of several saddles.", "rev-vdW-DF2": [-1.08, 0.34, 8.7, 9.3, 9.7], "r²SCAN+rVV10": [-1.25, 0.34, 8.7, 9.3, 9.7], "optB88-vdW": [-1.0, 0.42, 7.8, 8.5, 9.1], "RPBE": [-1.04, 0.47, 7.3, 8.1, 8.7], "bonds_at_the_saddle": "Si–H 1.60 Å", "log10_prefactor": 12.3}, {"step": "SiH2N(CH3)2* → N(CH3)2* + SiH2*", "rev-vdW-DF2": [0.15, 0.54, 8.1, 9.0, 9.7], "r²SCAN+rVV10": [0.06, 0.63, 7.1, 8.2, 9.0], "optB88-vdW": [0.14, 0.55, 7.9, 8.9, 9.6], "RPBE": [-0.07, 0.54, 8.1, 9.0, 9.7], "bonds_at_the_saddle": "N–Si 2.56 Å", "log10_prefactor": 13.8}, {"step": "N(CH3)2* → CH3NCH2* + H*", "rev-vdW-DF2": [0.02, 0.76, 5.2, 6.4, 7.3], "r²SCAN+rVV10": [-0.12, 0.76, 5.3, 6.5, 7.3], "optB88-vdW": [0.04, 0.81, 4.8, 6.0, 6.9], "RPBE": [0.0, 0.86, 4.2, 5.5, 6.5], "bonds_at_the_saddle": "C–H 1.67 Å", "log10_prefactor": 13.1}, {"step": "CH3NCH2* → CH3NCH2(g)", "rev-vdW-DF2": [1.97, 1.97, -2.6, 0.8, 3.3], "r²SCAN+rVV10": [2.29, 2.29, -6.1, -2.0, 0.8], "optB88-vdW": [1.97, 1.97, -2.7, 0.8, 3.2], "RPBE": [1.31, 1.31, 4.3, 6.6, 8.1], "log10_prefactor": 18.1}, {"step": "SiH2* → SiH* + H*", "rev-vdW-DF2": [-0.39, 0.61, 7.3, 8.3, 9.0], "r²SCAN+rVV10": [-0.42, 0.65, 6.9, 8.0, 8.7], "optB88-vdW": [-0.35, 0.68, 6.6, 7.7, 8.5], "RPBE": [-0.4, 0.62, 7.3, 8.3, 9.0], "bonds_at_the_saddle": "Si–H 1.89 Å", "log10_prefactor": 13.7}, {"step": "SiH* → Si* + H*", "rev-vdW-DF2": [-0.32, 0.44, 9.1, 9.8, 10.3], "r²SCAN+rVV10": [-0.53, 0.49, 8.6, 9.4, 9.9], "optB88-vdW": [-0.29, 0.46, 8.8, 9.6, 10.1], "RPBE": [-0.44, 0.46, 8.8, 9.6, 10.1], "bonds_at_the_saddle": "Si–H 1.93 Å", "log10_prefactor": 13.6}, {"step": "H* + O* → OH*", "times": "2", "rev-vdW-DF2": [-0.42, 1.13, 1.7, 3.7, 5.2], "r²SCAN+rVV10": [-0.37, 1.33, -0.3, 2.0, 3.7], "optB88-vdW": [-0.32, 1.24, 0.6, 2.8, 4.4], "RPBE": [-0.47, 1.14, 1.7, 3.7, 5.1], "bonds_at_the_saddle": "O–H 1.67 Å", "log10_prefactor": 13.7}, {"step": "OH* + H* → H2O*", "times": "2", "rev-vdW-DF2": [1.58, 1.87, -7.1, -3.7, -1.3], "r²SCAN+rVV10": [1.81, 2.12, -9.7, -5.8, -3.1], "optB88-vdW": [1.65, 1.97, -8.1, -4.5, -2.0], "RPBE": [1.65, 2.0, -8.4, -4.8, -2.2], "bonds_at_the_saddle": "O–H 1.25 Å", "log10_prefactor": 12.8}, {"step": "H2O* → H2O(g)", "times": "2", "rev-vdW-DF2": [0.53, 0.53, 10.4, 11.2, 11.7], "r²SCAN+rVV10": [0.71, 0.71, 8.5, 9.7, 10.4], "optB88-vdW": [0.5, 0.5, 10.7, 11.5, 12.0], "RPBE": [0.16, 0.16, 13.0, 13.1, 13.1], "log10_prefactor": 15.9}]}]}, "competing_reactions": {"fastest_steps_of_each_reactant_and_ligand": {"Pt(acac)2*": [{"step": "Pt(acac)2* → Pt(acac)* + acac*", "values": "as above"}, {"step": "Pt(acac)2* → Pt(CH3C(O)CHC(CH2)O)(acac)* + H*", "rev-vdW-DF2": [-2.68, 0.94, 2.6, 4.0, 5.0], "r²SCAN+rVV10": [-3.15, 0.92, 2.8, 4.2, 5.2], "optB88-vdW": [-2.63, 1.07, 1.3, 2.9, 4.1], "RPBE": [-2.43, 1.63, -4.7, -2.0, -0.1], "bonds_at_the_saddle": "C–H 1.59 Å", "log10_prefactor": 12.3}, {"step": "Pt(acac)2* + H* → Pt(acac)* + Hacac*", "note": "Its top is the highest of several saddles.", "rev-vdW-DF2": [-2.72, -1.0, 1.2, 2.7], "r²SCAN+rVV10": [-2.95, 1.38, -2.6, -0.2, 1.6], "optB88-vdW": [-2.54, 1.33, -2.1, 0.3, 1.9], "RPBE": [-2.01, 1.97, -8.9, -5.3, -2.8], "bonds_at_the_saddle": "Pt–O 2.03 Å, O–H 2.60 Å", "log10_prefactor": 12.0}, {"step": "Pt(acac)2* → Pt(acac)2(g)", "rev-vdW-DF2": [2.11, 2.11, -4.2, -0.4, 2.3], "r²SCAN+rVV10": [2.62, 2.62, -9.6, -4.8, -1.5], "optB88-vdW": [2.31, 2.31, -6.3, -2.1, 0.8], "RPBE": [0.41, 0.41, 13.0, 13.1, 13.1], "log10_prefactor": 18.2}], "SiH3N(CH3)2*": [{"step": "SiH3N(CH3)2* → SiH2N(CH3)2* + H*", "values": "as above"}, {"step": "SiH3N(CH3)2* → N(CH3)2* + SiH3*", "rev-vdW-DF2": [-0.66, 0.46, 8.1, 8.9, 9.5], "r²SCAN+rVV10": [-0.78, 0.49, 7.8, 8.6, 9.2], "optB88-vdW": [-0.66, 0.52, 7.5, 8.4, 9.0], "RPBE": [-1.0, 0.53, 7.4, 8.3, 9.0], "bonds_at_the_saddle": "N–Si 2.02 Å", "log10_prefactor": 12.9}, {"step": "SiH3N(CH3)2* → SiH3N(CH3)2(g)", "rev-vdW-DF2": [1.39, 1.39, 4.3, 6.6, 8.2], "r²SCAN+rVV10": [1.63, 1.63, 1.7, 4.5, 6.4], "optB88-vdW": [1.43, 1.43, 3.8, 6.3, 7.9], "RPBE": [0.31, 0.31, 13.0, 13.1, 13.1], "log10_prefactor": 18.8}], "acac*": [{"step": "acac* → CH3C(O)CHC(CH2)O* + H*", "values": "as above"}]}, "the_precursor_alone": {"about": "One dose and purge of the precursor on the clean face at 400 °C, in rev-vdW-DF2's simulation.", "gases_given_off_less_taken_up_per_nm2": {"H2(g)": 3.3, "Pt(acac)2(g)": -1.7, "CH3C(O)CHCCH2(g)": 1.4, "CH2CCHCCH(g)": 0.72, "CH2CHCHCCH2(g)": 0.052, "H2O(g)": 0.0069}, "left_on_each_nm2": {"O*": 3.7, "CH2C(O)CHC(CH2)O*": 0.83, "CHCCHCCH*": 0.4, "H*": 0.21, "OH*": 0.21, "CH2CCHCCH*": 0.079}, "one_of_its_routes": "5 PtSi(s) + Pt(acac)2(g) → Pt6Si5(s) + 2 CH3C(O)CHCCH2(g) + H2(g) + 2 O*", "steps": [{"step": "Pt(acac)2(g) → Pt(acac)2*", "values": "as above"}, {"step": "Pt(acac)2* → Pt(acac)* + acac*", "values": "as above"}, {"step": "Pt(acac)* → Pt* + acac*", "values": "as above"}, {"step": "acac* → CH3C(O)CHC(CH2)O* + H*", "times": "2", "values": "as above"}, {"step": "CH3C(O)CHC(CH2)O* → CH3C(O)CHCCH2* + O*", "times": "2", "values": "as above"}, {"step": "CH3C(O)CHCCH2* → CH3C(O)CHCCH2(g)", "times": "2", "values": "as above"}, {"step": "2 H* → H2*", "values": "as above"}, {"step": "H2* → H2(g)", "values": "as above"}, {"step": "Pt* → Pt(s)", "values": "as above"}, {"step": "6 PtSi(s) → Pt6Si5(s) + Si*", "reaction_energy_eV": {"rev-vdW-DF2": 0.8, "r²SCAN+rVV10": 0.7, "optB88-vdW": 0.73, "RPBE": 0.7}}, {"step": "Pt(s) + Si* → PtSi(s)", "values": "as above"}]}, "by_thermodynamics": {"about": "Each reactant's most favourable overall reaction by itself or with the film, whatever its rate, among the calculated solids and this network's gases, by rev-vdW-DF2's free energy at 300 °C.", "Pt(acac)2": {"reaction": "5 PtSi(s) + Pt(acac)2(g) → 3 Pt2Si(s) + 2 SiO2(s) + 13/2 C(s) + 7/2 CH4(g)", "electronic energy, and free energy at 200, 300 and 400 °C with each gas at 1 bar, in eV": {"rev-vdW-DF2": [-13.15, -14.18, -14.36, -14.52], "r²SCAN+rVV10": [-14.5, -15.54, -15.71, -15.87], "optB88-vdW": [-13.81, -14.85, -15.02, -15.18], "RPBE": [-11.57, -12.6, -12.78, -12.94]}, "agreement": "The functionals agree on the sign at 300 °C, where they differ by up to 2.93 eV, or 20% of its mean size."}, "SiH3N(CH3)2": {"reaction": "SiH3N(CH3)2(g) → 1/4 Si3N4(s) + 1/4 SiC(s) + H2(g) + 7/4 CH4(g)", "electronic energy, and free energy at 200, 300 and 400 °C with each gas at 1 bar, in eV": {"rev-vdW-DF2": [-2.97, -3.84, -4.0, -4.16], "r²SCAN+rVV10": [-3.24, -4.11, -4.27, -4.43], "optB88-vdW": [-3.0, -3.87, -4.04, -4.19], "RPBE": [-2.63, -3.5, -3.66, -3.82]}, "agreement": "The functionals agree on the sign at 300 °C, where they differ by up to 0.61 eV, or 15% of its mean size."}}, "decomposition_in_the_gas": {"method": "Single points in Gaussian bases in our DFT code, on PBE0-D3(BJ) structures, for the single steps that a search with the learned potential OrbMol-v2 found likeliest. Saddles have transition-state theory's rates, and bonds that break without one a ceiling, from rejoining at every collision. The rates are for 10 Pa of the vapour in 100 Pa of N2, and are forward ones alone, so less is lost where the products rejoin. Surfaces, chains and routes of several steps aren't counted, and can be far faster. Against 5 measured rates of silanes' and aluminium alkyls' eliminations at high pressure, the rates were off by a mean factor of 18.1 in ωB97M-V, 19.8 in PBE0-D3(BJ) and 86.0 in r²SCAN-D4. As free-energy barriers, in ωB97M-V, 8 differences between them of over 0.2 eV (0.68 on average) were 29% off, and 100% had the right sign. So ωB97M-V missed our pass mark (tenfold, with differences under 50% off and 85% right in sign). No transition metal's rate was checked, nor the slowing at low pressure. These rates aren't in the simulation.", "Pt(acac)2": {"fastest_at_400_°C": "Pt(acac)2 → Pt(acac)(CH3) + CH3C(O)CHCO", "log10 of a ceiling on the calculated channels' forward rate per second at 200, 300 and 400 °C": {"ωB97M-V": [-11.1, -5.2, -1.1], "PBE0-D3(BJ)": [-12.0, -6.0, -1.7], "r²SCAN-D4": [-11.6, -5.7, -1.6], "ωB97M(2)": [-12.4, -6.3, -2.0], "CCSD(T)": [-11.7, -5.7, -1.5]}}, "SiH3N(CH3)2": {"fastest_at_400_°C": "SiH3N(CH3)2 → SiHN(CH3)2 + H2", "log10 of the calculated channels' forward rate per second at 200, 300 and 400 °C": {"ωB97M-V": [-14.8, -9.8, -6.3], "PBE0-D3(BJ)": [-13.4, -8.7, -5.3], "r²SCAN-D4": [-12.9, -8.3, -4.9], "ωB97M(2)": [-15.8, -10.6, -7.0], "CCSD(T)": [-15.0, -10.0, -6.5]}}}}, "simulated_growth": {"about": "Simulated every 25 °C. Growth is the metal's atoms a nm² in the last cycle, and counts from 0.15. It's unlimited, as in chemical vapour deposition, if it's over 30 or if a dose of the precursor by itself still deposits over a quarter as much after 200 to 1,900 s of it, on the shared steps, which lack any traps or routes that this cycle's add. That deposit may then still be changing, by tenfold or more. What one reactant deposits otherwise is named at about that share, and etching is a net loss of the metal. Such rates assume an endless supply of gas. Self-limited growth needn't be saturated, since the cycle may clear the residues that stop a reactant by itself. A window is where growth is self-limited, the metal's share of the deposit is within 9 at.% of the film's, the precursor doesn't go on depositing with its residues, and no foreign solid is named. One is named only if it's favoured at the end of every dose (in unlimited growth, of the precursor's), among the elements and the incomplete set of compounds, nearly all binary, that were calculated. The face also has to hold over one atom a nm² of each of its foreign elements, even if only in whole ligands, so a solid may be favoured within a window too. Of several, the one that gains most for each of its atoms is named, though another may be more stable. All four functionals put every checked deposition from a halide, a carbonyl or RuO4 too far uphill, by about half of its enthalpy's mean size, so a lack of growth, or etching, may be false even where they agree.", "doubt": "The precursor's carbon has no sink in the model's main runs, so any that stays shuts the face, and limits the growth by assumption. A lack of deposition by the precursor alone, or a window's upper end, is therefore no sign that it's stable. In the other limit, if its carbon can also become graphite with no barrier, which may be too easy, the precursor alone still stops up to 650 °C in rev-vdW-DF2. Other residues, or fragments that don't reach bare C, can still shut the face, so that is no sign of stability either. Near or below the simulated amounts of O* and Si*, DFT's layers rebuild the face or react, so their saturation is unsure, and a real face may go on reacting.", "rev-vdW-DF2": {"outcomes": {"50 to 650 °C": "no growth of PtSi, with solid SiO2 favoured"}, "°C": [100, 150, 200, 250, 300, 350, 400], "Pt in a cycle": [0, 0, 0, 0, 0, 0, 0], "Si in a cycle": [0, 0, 0, 0, 0, 0, 0], "Pt from the precursor alone, with no sink for its carbon": [0, 0, 0, 0, 0, 0, 0], "Pt from the precursor alone, if its residues can form solids, and its carbon graphite, with no barrier": [0, 0, 0, 0, 0, 0, 0], "still_changing_in_the_last_cycle": "350 °C", "C left in broken ligands by its first dose": [14, 14, 13, 13, 13, 11, 6.7], "at_400_°C_where_the_cycles_give_no_growth": {"left_on_each_nm2": {"Si*": 16, "O*": 10, "CH2C(O)CHC(CH2)O*": 0.18}, "most_limiting_step": "CH3C(O)CHC(CH2)O* → CH3C(O)CHCCH2* + O*, in the dose and purge of SiH3N(CH3)2. Its barrier on the bare face is 1.34 eV. Made ten times faster both ways, it raises the growth a few cycles later from 4.5e-05 to 7.9e-05, the most of 2 tried that pile up no residue. Over the last 20 of 200 more cycles the mean growth is 0.00018 with that haste, and 1.2e-05 without."}}, "r²SCAN+rVV10": {"outcomes": {"50 to 650 °C": "no growth of PtSi, with solid SiO2 favoured"}, "°C": [100, 150, 200, 250, 300, 350, 400], "Pt in a cycle": [0, 0, 0, 0, 0, 0, 0], "Si in a cycle": [0, 0, 0, 0, 0, 0, 0], "Pt from the precursor alone, with no sink for its carbon": [0, 0, 0, 0, 0, 0, 0], "Pt from the precursor alone, if its residues can form solids, and its carbon graphite, with no barrier": [0, 0, 0, 0, 0, 0, 0], "still_changing_in_the_last_cycle": "100 °C", "C left in broken ligands by its first dose": [19, 17, 16, 15, 14, 14, 11], "at_400_°C_where_the_cycles_give_no_growth": {"left_on_each_nm2": {"Si*": 16, "O*": 7.4, "CH2C(O)CHC(CH2)O*": 1.4}, "most_limiting_step": "CH3C(O)CHC(CH2)O* → CH3C(O)CHCCH2* + O*, in the dose and purge of SiH3N(CH3)2. Its barrier on the bare face is 1.38 eV. Made ten times faster both ways, it raises the growth a few cycles later from 3e-05 to 0.00023, the most of 2 tried that pile up no residue. Over the last 20 of 200 more cycles the mean growth is 0.00038 with that haste, and 1.1e-05 without."}}, "optB88-vdW": {"outcomes": {"50 to 650 °C": "no growth of PtSi, with solid SiO2 favoured"}, "°C": [100, 150, 200, 250, 300, 350, 400], "Pt in a cycle": [0.019, 0.0073, 0, 0, 0, 0, 0], "Si in a cycle": [0.022, 0.0073, 0, 0, 0, 0, 0], "Pt from the precursor alone, with no sink for its carbon": [0, 0, 0, 0, 0, 0, 0], "Pt from the precursor alone, if its residues can form solids, and its carbon graphite, with no barrier": [0, 0, 0, 0, 0, 0, 0], "still_changing_in_the_last_cycle": "125, 175 and 300 °C", "C left in broken ligands by its first dose": [19, 17, 16, 14, 13, 10, 5.0], "at_400_°C_where_the_cycles_give_no_growth": {"left_on_each_nm2": {"Si*": 16, "O*": 11, "CH2C(O)CHC(CH2)O*": 0.066}, "most_limiting_step": "None was found within a few cycles, but making CH3C(O)CHC(CH2)O* → CH3C(O)CHCCH2* + O* ten times faster both ways helps later. Over the last 20 of 200 more cycles the mean growth is 3.5e-05 with that haste, and 3.7e-06 without. No other step was followed so long."}}, "RPBE": {"outcomes": {"50 to 650 °C": "no growth of PtSi"}, "°C": [100, 150, 200, 250, 300, 350, 400], "Pt in a cycle": [0, 0, 0, 0, 0, 0, 0], "Si in a cycle": [0, 0, 0, 0, 0, 0, 0], "Pt from the precursor alone, with no sink for its carbon": [0, 0, 0, 0, 0, 0, 0], "Pt from the precursor alone, if its residues can form solids, and its carbon graphite, with no barrier": [0, 0, 0, 0, 0, 0, 0], "C left in broken ligands by its first dose": [0, 0, 0, 0, 0, 0, 0], "at_400_°C_where_the_cycles_give_no_growth": {"left_on_each_nm2": {"Si*": 10}, "most_limiting_step": "Pt(acac)2* → Pt(acac)* + acac*, in the dose and purge of Pt(acac)2. Its barrier on the bare face is 0.82 eV. Made ten times faster both ways, it raises the growth a few cycles later from 3.1e-05 to 0.00031, the most of 19 tried that pile up no residue. Over the last 20 of 200 more cycles the mean growth is 0.00027 with that haste, and 3.1e-05 without."}}, "rev-vdW-DF2, if every adsorbate crowds every other": {"50 to 450 °C": "no growth of PtSi, with solid SiO2 favoured", "475 to 650 °C": "no growth of PtSi"}}, "one_simulated_cycle": {"about": "Cycle 100 of rev-vdW-DF2's simulation at 400 °C, on each nm². Only the largest amounts are given.", "doses": [{"dose": "Pt(acac)2", "gases_given_off_less_taken_up": {}, "left_after_its_purge": {"Si*": 16, "O*": 10, "CH2C(O)CHC(CH2)O*": 0.18}, "change_in_solids": {}}, {"dose": "SiH3N(CH3)2", "gases_given_off_less_taken_up": {}, "left_after_its_purge": {"Si*": 16, "O*": 10, "CH2C(O)CHC(CH2)O*": 0.18}, "change_in_solids": {}}]}, "simulated_window_up_to_400_°C": {"rev-vdW-DF2": "none", "r²SCAN+rVV10": "none", "optB88-vdW": "none", "RPBE": "none", "agreement": "No functional has one.", "rev-vdW-DF2, if every adsorbate crowds every other": "none"}}